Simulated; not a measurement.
{"formula": "BiOI", "space_group": "P4/nmm", "property": "an insulator's quasiparticle gap, with spin–orbit coupling", "method": {"name": "G₀W₀ with spin–orbit coupling, starting from the crystal as relaxed in r²SCAN+rVV10", "program": "dft", "run_in": "G₀W₀ with spin–orbit coupling", "as_run": ["G₀W₀ from r²SCAN, by the DFT code, on the structure that r²SCAN+rVV10 relaxed in the DFT code, with the screening's full dependence on frequency and without phonons. Each band edge is then moved as spin–orbit coupling moves it in r²SCAN."], "by_quantity": ["band gap, least direct gap: G₀W₀ from r²SCAN, plus r²SCAN's shift by spin–orbit coupling"], "in_general": "One step of many-body perturbation theory corrects the band edges, usually r²SCAN's. With elements beyond Ni, each then moves as spin–orbit coupling moves it in r²SCAN. Excitons and phonons are left out. On 23 heavy-atom crystals it missed measured gaps by 0.2 eV on average and 0.9 at worst, mostly too wide. Beyond those, CsF's was 0.8 too narrow. Copper's filled d levels make gaps about 1 eV too narrow, probably partly because our basis is incomplete. The DFT code calculates the quasiparticle levels, and r²SCAN's with and without the coupling. Our own scripts extrapolate the first in plane waves and k-points, interpolate them onto the crystal's denser bands, and add the coupling's effect.", "caveats": ["No parameter was fitted to measurement, but r²SCAN is G₀W₀'s usual start here because it came nearest to measured gaps in tests, which may have included this crystal."]}, "notes": ["G₀W₀ from r²SCAN, by the DFT code, on the structure that r²SCAN+rVV10 relaxed in the DFT code, with the screening's full dependence on frequency and without phonons. Each band edge is then moved as spin–orbit coupling moves it in r²SCAN."], "caution": "Some of these results are doubtful; see the notes after them.", "structure": {"origin_choice": 2, "cell": {"a": 3.99, "c": 9.239}, "sites": [["Bi", "2c", 0.25, 0.25, 0.1319], ["O", "2a", 0.75, 0.25, 0], ["I", "2c", 0.25, 0.25, 0.6689]], "relaxed_in": "r²SCAN+rVV10", "starting_structure": "a measured one from the Crystallography Open Database"}, "values": {"band_gap_by_G₀W₀_plus_r²SCAN's_shift_by_spin–orbit_coupling_in_eV": 2.36, "least_direct_gap_by_G₀W₀_plus_r²SCAN's_shift_by_spin–orbit_coupling_in_eV": 2.42, "excess_of_the_least_direct_gap_over_the_band_gap_by_G₀W₀_plus_r²SCAN's_shift_by_spin–orbit_coupling_in_eV": 0.06}, "notes_on_the_results": {"notes": ["Band gap in G₀W₀, with spin–orbit coupling: 2.36 eV, indirect, from a point near k = (0.4, 0, 0.47) to Γ. The least direct gap is 2.42 eV, at Z. Other k-points, in another valley or along a flat band, lie so near an edge in energy that whether the gap is direct is too close to tell. Taken at face value, the conduction band is about as high at Z as at Γ. Here k is in the reciprocal axes of the conventional cell. Without the coupling the band gap is 2.77 eV. The steps and the error that follow are of that gap.", "In r²SCAN without rVV10, G₀W₀'s two edge states lie 1.94 eV apart. With bare exact exchange in place of r²SCAN's exchange and correlation they would lie 7.8 eV apart, so screening takes back 5.0 eV. The quasiparticles' weights Z are 0.78 at the top and 0.81 at the bottom.", "Convergence: 64 k-points, with the screening and the empty bands cut off at 100 eV, give an unconverged 2.62 eV. Extrapolating the mesh, from 16 and 64 points, changes that by +0.02 eV. Extrapolating the basis, by runs with harder PAW files and cutoffs of up to 260 eV on a coarser mesh, and by a remainder that is fitted to higher cutoffs in small cells, changes it by +0.14 eV. An edge lies between the mesh's points, where the correction is interpolated. The numerical error is about ±0.07 eV, mostly from the basis."], "on_the_method": {"caveats": ["An edge lies between the mesh's points, where the correction is interpolated. The numerical error is about ±0.07 eV, mostly from the basis."], "uncertainty_of_the_calculation": {"band gap": "0.07 eV"}}}, "run_times": {"this_calculation": ["G₀W₀@r²SCAN quasiparticle energies with their ground state, 6 runs (6 atoms): from 9 s (4 k-points, 372 bands, 100 eV screening cutoff) to 58 s (4 k-points, 1,447 bands, 260 eV screening cutoff) on 4 vCPUs (Intel Xeon), summing to 2.7 min.", "r²SCAN+rVV10 single point with band energies, 2 runs (6 atoms, 64 k-points): 6 s (bands at 6 k-points) and 7 s (bands at 3 k-points) on 4 vCPUs (AMD EPYC).", "r²SCAN single point, 2 runs (6 atoms): 3 s (64 k-points) and 9 s (256 k-points) on 4 vCPUs (AMD EPYC).", "r²SCAN single point with band energies, 4 runs (6 atoms, 64 k-points): from 6 s (bands at 10 k-points) to 10 s (bands at 63 k-points) on 4 vCPUs (AMD EPYC), summing to 30 s.", "r²SCAN+SOC single point with band energies (6 atoms, 64 k-points, with a search for the band edges over many further k-points): 14 s on 16 vCPUs (AMD EPYC).", "Together these used 18 vCPU-minutes."]}}